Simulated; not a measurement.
{"formula": "HfTa2Mn3", "space_group": "P4/mmm", "property": "relaxed structure and formation energy", "method": {"name": "r²SCAN", "program": "our DFT code", "known_error": "On magnetic metals in our tests, it missed measured formation enthalpies by 0.08 eV per atom and volumes by 2% on average. Its competing phases and elements may have used any of our builds. Put on one zero, their energies agreed within 0.13 meV per atom in nine of ten, but about one magnetic run in fifty ended in another state."}, "notes": ["A learned potential took the relaxation's first steps, and DFT finished it. No distortion of lower symmetry was looked for, except any that an order of spins or orbitals brings, so the crystal may be unstable against one.", "The values with spin–orbit coupling rest on a further run, with no atom moved and the spins started along c. All the others leave it out. In our tests on six compounds, our DFT code and VASP differed by 0.01 eV per atom on average in the coupling's effect on the formation energy.", "The hull is built from a list of measured and predicted phases of these elements, in the same method. Most of those were relaxed by a learned potential and then loosely by DFT, which in a few left the potential's cell as it was.", "In our tests the cohesive energies of 22 transition metals missed by 0.4 eV per atom on average, and a compound carries its elements' errors in proportion.", "The states at the Fermi level are averaged over about 0.1 eV.", "A label such as Mn1 counts that element's sites, in the structure's order.", "The formation energy is relative to hcp Hf, bcc Ta and antiferromagnetic δ-Mn (lower in r²SCAN than its usual form).", "Our list of phases has no other structure of this formula, so none was compared."], "caution": "Some of these results are doubtful; see the notes after them.", "structure": {"cell": {"a": 3.072, "c": 9.253}, "sites": [["Hf", "1a", 0, 0, 0], ["Ta", "2g", 0, 0, 0.3348], ["Mn", "1d", 0.5, 0.5, 0.5], ["Mn", "2h", 0.5, 0.5, 0.1775]], "relaxed_in": "r²SCAN", "before_relaxation": {"source": "a calculated one from the Alexandria database", "space_group": "P4/mmm", "cell": {"a": 3.087, "c": 9.305}, "sites": [["Hf", "1a", 0, 0, 0], ["Ta", "2g", 0, 0, 0.3347], ["Mn", "1d", 0.5, 0.5, 0.5], ["Mn", "2h", 0.5, 0.5, 0.1768]]}}, "values": {"formation_energy_eV_per_atom": -0.076, "energy_above_hull_meV_per_atom": 65, "cohesive_energy_eV_per_atom": 5.4, "band_gap_eV": 0.0, "states_at_fermi_level_per_eV_per_atom": 0.54, "unenhanced_sommerfeld_coefficient_mJ_per_K2_per_mol_of_atoms": 1.26, "density_g_per_cm3": 13.41, "volume_Å3_per_atom": 14.56, "magnetic_order": "ferromagnetic", "kind_of_order_is_decided_in_this_method": true, "net_moment_μB_per_formula_unit": 0.47, "formation_energy_with_spin_orbit_eV_per_atom": -0.09, "band_gap_with_spin_orbit_eV": 0.0, "states_at_fermi_level_with_spin_orbit_per_eV_per_atom": 0.55, "dimensions_of_bonding": 3, "is_polar": false, "nearest_neighbours_Å": {"Ta–Mn": 2.61, "Hf–Mn": 2.72}, "neighbours": {"Hf": "8 Mn at 2.72 Å, 4 Hf at 3.07 Å and 2 Ta at 3.10 Å", "Ta": "8 Mn (4 at 2.61 and 4 at 2.66 Å), 5 Ta (1 at 3.06 and 4 at 3.07 Å) and 1 Hf at 3.10 Å", "Mn1": "8 Ta at 2.66 Å and 6 Mn (2 at 2.98 and 4 at 3.07 Å)", "Mn2": "4 Ta at 2.61 Å, 4 Hf at 2.72 Å and 5 Mn (1 at 2.98 and 4 at 3.07 Å)"}, "lowest_mixture_of_other_formulas": [{"formula": "HfMn2", "space_group": "P6_3/mmc", "share_of_atoms": 0.5, "formation_energy_eV_per_atom": -0.192, "structure_is_from": "the Materials Project"}, {"formula": "TaMn", "space_group": "Pm-3m", "share_of_atoms": 0.333, "formation_energy_eV_per_atom": -0.131, "structure_is_by_analogy": true}, {"formula": "Ta", "space_group": "P-42_1m", "share_of_atoms": 0.167, "formation_energy_eV_per_atom": -0.01, "lies_below_the_elements_reference": true, "structure_is_from": "the Materials Project"}], "energy_above_that_mixture_meV_per_atom": 65}, "notes_on_the_results": {"notes": ["The relaxed crystal is itself among the listed phases, one from Alexandria.", "DFT often gives a metal weak moments that the real one lacks, so this one's may not be real."]}, "run_times": {"relaxation_and_ground_state": ["The learned potential PET-OMat, first guess at the structure, which DFT may not use (6 atoms): 7 s on 4 vCPUs (Intel Xeon).", "Our DFT code, r²SCAN single point, 14 runs: from 8 s (6 atoms, 384 k-points, light settings) to 61 s (12 atoms, 196 k-points, spin-polarised, light settings) on 4 vCPUs (Intel Xeon), summing to 5.7 min.", "Our DFT code, r²SCAN single point, 2 runs (12 atoms, 512 k-points, spin-polarised): 25 to 27 s each on 16 vCPUs (Intel Xeon).", "Our DFT code, r²SCAN relaxation, 5 runs (spin-polarised): from 9 s (6 atoms, 1,014 k-points, 3 steps) to 41 s (12 atoms, 196 k-points, 9 steps) on 16 vCPUs, summing to 2.0 min.", "Our DFT code, r²SCAN single point, 13 runs (spin-polarised, light settings): from 36 s (6 atoms, 324 k-points) to 7.3 min (12 atoms, 192 k-points) on 4 vCPUs (Intel Xeon), summing to 44 min.", "Our DFT code, r²SCAN single point with band energies (6 atoms, 1,024 k-points, bands at 234 k-points, spin-polarised): 9 s on 16 vCPUs (AMD EPYC).", "Our DFT code, r²SCAN single point with density of states (6 atoms, 200 k-points, 1,600-point k-mesh for the density of states, spin-polarised): 23 s on 4 vCPUs (Intel Xeon).", "Our DFT code, r²SCAN+SOC single point with density of states (6 atoms, 200 k-points, 1,600-point k-mesh for the density of states): 15 s on 16 vCPUs (AMD EPYC).", "Together these used 4.2 vCPU-hours."]}}